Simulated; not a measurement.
{"material": "amorphous Ta₅₅Al₄₅ oxide", "nominal_atomic_percent": {"Al": 14.75, "O": 67.21, "Ta": 18.03}, "how_its_cells_were_made": "The learned potential PET-MAD-S 1.6 cooled 6 melts of about 98 atoms (starting temperature 3800 to 4400 K) at 85 to 96 K/ps, with its pressure corrected to DFT's, to 45% of their starting temperature, and then to 300 K in a few ps. VASP, in r²SCAN+rVV10 without spin, then relaxed each glass's atoms and volume at 0 K. Springs kept the hot anions from pairing. So fast a quench leaves more disorder than a real glass has, and the composition may really crystallise or unmix.", "cells": 6, "density": {"method": "The volume that VASP's r²SCAN+rVV10 gave after the learned potential's quench.", "known_error": "It was 4% from the measured density (root mean square) in 45 oxide glasses and dense films.", "g_per_cm3": 6.19}, "thermal_conductivity": {"method": "Calculated by the harmonic theory of Allen and Feldman, in r²SCAN+rVV10 without spin, by our plane-wave PAW DFT code. That relaxed each cell's atoms again at its volume, to 0.003 eV/Å, and found its force constants by perturbation theory, at 500 eV and Γ. They were interpolated to 4×4×4 wavevectors, with the long-ranged forces of the Born charges. A mode's diffusivity sums its couplings to the others by the heat flux, and we gave that sum's delta function a Gaussian's standard deviation of 1.3 meV, which is four spacings of the lower half of the modes. The modes have Bose–Einstein statistics, and the structure is frozen at every temperature. Anharmonicity, the long free paths of sound waves, any electrons' heat and a film's interfaces are left out.", "known_error": "It usually reads low, and it failed its check on films. For about 55 bulk oxide glasses at room temperature, it gave a median 0.8 of the measured value, and 0.65 to 1.1 for eight in ten. About a quarter of those were measured as diffusivities, which we multiplied by our own heat capacities. For 19 oxide and nitride films the median was 0.8 too, but that range was 0.5 to 1.6, and it predicted the changes between one laboratory's films no better than assuming none. In–Zn and In–Ga–Zn oxides read 0.45 to 0.75, and no oxide of Hf or Zr could be checked. Other temperatures are nearly unchecked, and the cold values can be much lower still, as Si₃N₄'s was at 100 K.", "numerical_tests": "In tests on three to fourteen oxide cells each, other k-points, a higher cutoff or HSE06 moved the value at 300 K by under 2%. Twice the atoms moved Al₂O₃'s by 2%, and SiO₂'s by −1 ± 8%. VASP's force constants, with our own sum, agreed within 3% in two cells.", "at_300_k_w_per_m_k": 0.751, "its_standard_error_over_the_cells": 0.02, "by_cell_at_300_k_w_per_m_k": {"1": 0.702, "2": 0.745, "3": 0.799, "4": 0.699, "5": 0.754, "6": 0.809}, "thermal_diffusivity_at_300_k_mm2_per_s": 0.329, "by_temperature_w_per_m_k": {"100 K": 0.354, "150 K": 0.5, "200 K": 0.609, "250 K": 0.69, "300 K": 0.751, "400 K": 0.832, "500 K": 0.881, "600 K": 0.91}}, "minimum_thermal_conductivity": {"method": "Cahill and Pohl's formula, for comparison, with the speeds of sound from Voigt's averages of VASP's r²SCAN+rVV10 elastic constants. For those a learned potential proposed how the ions follow a strain.", "known_error": "For about 75 oxides and nitrides, the value at 300 K was a median 1.0 times the measured one, and 0.7 to 1.6 for eight in ten. Such cells' Young's moduli average about a fifth under the measured ones, so the speeds are probably a tenth low.", "longitudinal_and_transverse_speeds_km_per_s": [4.72, 2.65], "at_300_k_w_per_m_k": 0.92, "at_high_temperature_w_per_m_k": 1.0}, "thermodynamics": {"method": "Our harmonic sums over the same r²SCAN+rVV10 modes of our DFT code, at constant volume.", "known_error": "They weren't checked against measurements. They leave out anharmonicity, expansion, the glass transition and the configurational entropy.", "heat_capacity_j_per_g_k": {"100 K": 0.141, "150 K": 0.218, "200 K": 0.281, "250 K": 0.33, "300 K": 0.369, "400 K": 0.42, "500 K": 0.452, "600 K": 0.472}, "vibrational_entropy_at_300_k_j_per_k_and_mole_of_atoms": 17.6, "zero_point_energy_mev_per_atom": 79.3}, "vibrations": {"method": "Our sums over the same harmonic r²SCAN+rVV10 modes and Allen–Feldman diffusivities of our DFT code, with the cells pooled. A participation ratio is 1 where all atoms share a mode's energy equally.", "known_error": "They weren't checked against measurements. In four cells of various glasses, VASP's wavenumbers agreed within about 5 cm⁻¹ (root mean square). So small a cell describes the lowest band poorly, and overstates a localised mode's participation ratio.", "columns": ["per cent of the modes", "their mean diffusivity in mm²/s", "per cent of the conductivity at 300 K", "their mean participation ratio at Γ", "per cent of the infrared intensity at Γ, by the Born charges of every cell"], "by_wavenumber_per_cm": {"0 to 100": [8.1, 0.555, 19.4, 0.21, 0.5], "100 to 200": [14.6, 0.356, 21.5, 0.31, 3.1], "200 to 300": [15.1, 0.352, 20.5, 0.41, 8.8], "300 to 400": [14.3, 0.316, 15.6, 0.4, 11.4], "400 to 500": [12.2, 0.239, 8.8, 0.32, 11.9], "500 to 600": [10.1, 0.187, 4.8, 0.26, 16.5], "600 to 700": [7.9, 0.226, 3.6, 0.23, 20.1], "700 to 800": [6.9, 0.268, 3.0, 0.21, 14.5], "800 to 900": [5.1, 0.294, 1.9, 0.21, 7.4], "900 to 1000": [4.6, 0.195, 0.9, 0.13, 4.9], "1000 to 1100": [1.1, 0.08, 0.1, 0.06, 0.9]}}, "dielectric_response": {"method": "Perturbation theory in r²SCAN+rVV10 by our DFT code, on a shifted 2×2×2 mesh, with the ions' part from the harmonic modes at Γ. One soft mode can dominate that part in a cell, so these are medians over every cell.", "known_error": "These weren't themselves checked against measurements. In 356 oxide cells both constants were a median 2% above those of a method in VASP, whose static constant erred by about 25% against measured oxides. That one was 1.6 to 1.8 times too high for five of nine films with much La or Zr, and only 0.4 to 0.6 of the four highest measured constants, those of Nb₂O₅, SrTa₂O₆, LaLuO₃ and a bismuth borate.", "electronic_dielectric_constant": 3.7, "static_dielectric_constant": 13.5, "mean_born_charges_e": {"Al": 3.17, "O": -2.19, "Ta": 5.58}}, "run_times": ["r²SCAN+rVV10 relaxation, perturbation theory with a field and Allen–Feldman sums in our DFT code, 6 runs (97 to 98 atoms): 429 to 486 s each on 16 vCPUs (AMD EPYC)."]}